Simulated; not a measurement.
{"formula": "N3S3F3", "space_group": "R-3", "property": "orbital make-up of the electronic states", "method": {"name": "r²SCAN+rVV10, with Löwdin's projections of the states", "program": "our DFT code", "known_error": "In our tests on 61 crystals, our DFT code and VASP agreed within 0.05 eV on a centre and 1 point on a share nine times in ten, but another choice of orbitals often changes a share by 10 to 60% of itself, and typically moves a centre by 0.1 eV, or by 0.3 for an early metal's d and 0.7 for a metal's p."}, "notes": ["Our DFT code projects the states on free atoms' orbitals, made orthogonal by Löwdin's method, and our own script averages over energy, so counts and shares are approximate.", "A shell's centre is the mean energy of the middle 80% of its filled states, over all its element's atoms, and its marks are the means around their 10% and 90% points. Its count includes its share of the bonds, so a formally empty shell has one too.", "What a shell has below the lowest energy that is counted, as in the 2s bands of N, O and F, is left out, so its count can be short.", "Energies are from the valence-band top, and states are counted down to −12 eV. A shell may have gaps between its marks, so its centre is a mean and needn't be a level. Weight in a distant band can pull a mark far out, and the centre too.", "The shares of the highest filled and the lowest empty state are means over any states that are degenerate with them. Those within 0.3 eV can differ, since a flatter band nearby can outweigh that state.", "The rest of the states lies in shells that aren't named, such as most elements' outer s, or in no orbital, as between the atoms.", "The remaining notes are on the crystal's structure and ground state.", "In a crystal of molecules, the gap in r²SCAN+rVV10 was typically 35 to 45% narrower than by G₀W₀ in our tests."], "structure": {"cell": {"a": 10.068, "c": 9.157}, "sites": [["N", "18f", 0.0311, 0.1658, 0.3345], ["S", "18f", 0.0333, 0.1758, 0.6902], ["F", "18f", 0.0345, 0.191, 0.8689]], "relaxed_in": "r²SCAN+rVV10", "starting_structure": "a calculated one from the Materials Project"}, "values": {"filled_shells": {"N 2p": {"electrons_per_atom": 3.7, "centre_eV": -2.27, "lower_mark_eV": -7.5, "upper_mark_eV": -0.3}, "S 3p": {"electrons_per_atom": 2.3, "centre_eV": -4.66, "lower_mark_eV": -8.4, "upper_mark_eV": -0.6}, "F 2p": {"electrons_per_atom": 5.3, "centre_eV": -4.45, "lower_mark_eV": -7.5, "upper_mark_eV": -1.7}}, "shares_within_0.3_eV_of_the_valence_band_top_percent": {"N 2p": 46, "S 3p": 22, "F 2p": 10, "the rest": 22}, "shares_within_0.3_eV_of_the_conduction_band_bottom_percent": {"S 3p": 61, "F 2p": 17, "N 2p": 8, "the rest": 14}, "shares_of_the_highest_filled_state_percent": {"N 2p": 43, "S 3p": 23, "F 2p": 11, "the rest": 23}, "shares_of_the_lowest_empty_state_percent": {"S 3p": 61, "F 2p": 16, "N 2p": 9, "the rest": 15}}, "ground_state": {"method": "r²SCAN+rVV10", "program": "our DFT code", "energy_above_hull_meV_per_atom": 392, "magnetic_order": "none"}, "run_times": {"this_property": ["Our DFT code, r²SCAN+rVV10 single point with density of states (18 atoms, 4×4×4 k-mesh, 9×9×9 k-mesh for the density of states): 17 s on 16 vCPUs (Intel Xeon)."]}}